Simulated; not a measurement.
{"reaction": "[Zr(OH)₂(H₂O)₆]²⁺ + C₅H₈O₂ ⇌ [Zr(C₅H₇O₂)(OH)(H₂O)₄]²⁺ + 3 H₂O", "what": "Exchange of hydroxide, oxide or water for C₅H₈O₂, to give Zr(IV) with 1 × acetylacetonate, at a net charge of +2", "ligand": {"name": "acetylacetonate", "as_a_neutral_molecule": "C₅H₈O₂", "SMILES_without_its_movable_protons,_and_with_its_donors_numbered": "CC(=[O:1])[CH-:3]C(C)=[O:2]"}, "about": "An equilibrium in water at 25 °C and infinite dilution, of the sort that decides what wet etches, cleans and polishes dissolve and keep in solution. A complex here has one central atom, and is given in its lowest form found, with whatever number of bound waters that has. Ions and ligands are crossed to fill series, so many of these species would really precipitate, polymerise or react further, or form too slowly to be seen, and none of that is considered.", "series": ["Exchange of hydroxide, oxide or water for C₅H₈O₂, to give M(IV) with 1 × acetylacetonate, at a net charge of +2", "Exchange of hydroxide, oxide or water for L, with a charge of 0, to give Zr(IV) with 1 × L, at a net charge of +2", "Exchange of hydroxide, oxide or water for C₅H₈O₂, to give Zr(IV) with n × acetylacetonate, at a net charge of +2", "Exchange of hydroxide, oxide or water for C₅H₈O₂, to give Zr(IV) with 1 × acetylacetonate, at a net charge of q"], "method": {"solvent": "There are two models of the water, both inside a continuum. The fuller one gives each solute 12 explicit outer waters, beyond any that are bound to its centre. The other has no outer waters. The continuum has no hydrogen bonds, and hydrates small or highly charged ions too weakly, so without outer waters a reaction that neutralises charge is often too favourable by many powers of ten.", "structures": "The learned potential OrbMol-v2, with a cheap continuum and corrections from DFT, searched the number of bound waters, the donors, the protons' places, the shape and the conformation. The lowest forms were then relaxed in B3LYP-D4 by PySCF, in C-PCM water with SMD's radii, with def2-SVP on H to F, def2-TZVP on heavier atoms (less the main groups' f functions), and diffuse functions on N, chalcogens and halogens. They were ranked by their free energy in ωB97M-V, the main method, less 8 kJ/mol for each bound water, which is our estimate of its gain from outer waters. The lowest was given outer waters, as were any close second and any likely form with one or two more bound waters, which may last only among outer ones. The lowest of those was then taken, by that method and the potential's vibrations, or by DFT's own where those were in doubt. It's used in every method. The model with no outer waters uses the form from which that cluster was begun, which needn't be its own lowest. Except under its clusters, a species is described below as it is with no outer waters.", "outer_waters": "The learned potential searched about 250 arrangements of the outer waters on that form, and B3LYP-D4 relaxed the whole of the likeliest cluster in which the solute keeps its protons and ligands. Its vibrations are from one-sided differences of DFT's forces, less the potential's estimate of their anharmonic error. A solute X has the chemical potential of X(H₂O)₁₂, less that of (H₂O)₁₂ at a twelfth of the liquid's concentration. One minimum so stands for the liquid's many arrangements. Bound waters may come off as it relaxes, which leaves more than 12 outer ones, and those further ones are subtracted at water's own chemical potential. The solute's conformation isn't searched again among the waters, so it may keep an inner hydrogen bond that they would really open. A free ligand, or an ion with only water's ligands, usually has the mean of two or three independent searches. Any CCSD(T) value with outer waters is ωB97M-V's, plus what CCSD(T) changes in the reaction without them, in which each proton is for this counted as H₃O⁺ less H₂O. There is none if a species has another form among the waters.", "free_energies": "All methods share the terms for nuclear motion: a rigid rotor with B3LYP-D4's unscaled harmonic vibrations, from differences of its forces, with Grimme's free-rotor entropy for modes under about 100 cm⁻¹. Small imaginary wavenumbers, which waters' nearly free turns often give, count as real. The terms include the spin's multiplicity and the symmetry number, which for a complex and its clusters is that of its donors on the nearest ideal polyhedron, halved if it's chiral and its ligand isn't. A linear complex has the whole molecule's, if that is larger. Other forms, conformers and orbital degeneracy aren't counted. Solutes are at 1 mol/L, and water is the pure liquid.", "stand_ins": "So it searched again, with a closed-shell element standing in for the centre, for the outer waters of [Zr(OH)₂(H₂O)₆]²⁺, and for the outer waters of [Zr(C₅H₇O₂)(OH)(H₂O)₄]²⁺. DFT relaxed both results with the real element, and the second was taken if it was clearly lower or a new form.", "open_forms": "Where one of the free ligand's lowest forms was closed by a hydrogen bond from an acidic OH, its open conformers were searched too, and the lowest was also given outer waters, unless it lay far higher.", "energies": "Final energies are single points by PySCF, in the def2-TZVPD basis with density fitting, in SMD's continuum of water at 25 °C, with SMD18's radii for Br and I and at least 2 Å for each metal. Elements past Kr have def2's scalar-relativistic core potentials, and there is no other relativity, no spin–orbit coupling and no counterpoise correction. The second continuum is C-PCM, with 1.2 times the van der Waals radii (1.32 Å for H, and at least 2.4 Å for metals) and no surface tensions. The values in a vacuum are on the same structures. There most ions with two or more negative charges don't bind their last electrons, which only the basis holds in. ", "water": "With outer waters, a water molecule's chemical potential is the step from (H₂O)₁₂ to (H₂O)₁₃, by the means of about 16 searches of each. Without them, it's that of one molecule in the continuum, at 55.34 mol/L.", "properties": "Charges, spins and Wiberg's bond orders are of ωB97M-V's orbitals in SMD, in intrinsic atomic orbitals that are built on the free atoms' Hartree–Fock orbitals. The frontier levels are that calculation's too, where the lowest empty one is often a diffuse state, and the dipole is about the centre of mass.", "tests": "Of 464 species that were searched again with twice the starts, 13 came out over 14 kJ/mol lower with outer waters, which is 2.5 powers of ten in a constant, and 13 as much higher. The largest fall was 25 kJ/mol. Of 925 searches of outer waters on ions that had several, 1 ended over 25 kJ/mol above their middle one, or the lower of two. Such a stray is left out, but wouldn't be noticed in a complex with a ligand, which nearly always has only one. In 189 reactions with no outer waters, ωB97M-V/def2-QZVPPD was 2.9 kJ/mol from the main method on average (4.2% of their free energies' mean size). In 189 reactions with no outer waters, ωB97M-V by Psi4 was 0.9 kJ/mol from the main method on average (1.3% of their free energies' mean size).", "runs": "The runs below include those on rival forms, whose warnings needn't apply to the forms that are used."}, "results": [{"model": "with 12 outer waters", "equation": "[Zr(OH)₂(H₂O)₆]²⁺ + C₅H₈O₂ ⇌ [Zr(C₅H₇O₂)(OH)(H₂O)₄]²⁺ + 3 H₂O", "known_error": "We found too few measured constants of this sort to check it. As a rough guide, this is the check of our binding constants. Against 553 binding constants that were measured, or follow from measured constants, ωB97M-V's values with 12 outer waters were 2.5 powers of ten off on average (50% of their mean size), with a mean error of +1.8.", "scatter": "Independent searches of one solute's outer waters scatter by about 6 kJ/mol, which here is a standard deviation of about 1.4 in the value.", "log₁₀ K of exchange": {"ωB97M-V": 5.0, "PBE0-D3(BJ)": 10.7, "r²SCAN-D4": 8.6}, "agreement": "The 3 methods agree in sign, and span 5.7, or 114% of ωB97M-V's value. They share the structures and the model of the water, whose errors aren't in that spread."}, {"model": "with no outer waters", "equation": "[Zr(OH)₂(H₂O)₆]²⁺ + C₅H₈O₂ ⇌ [Zr(C₅H₇O₂)(OH)(H₂O)₄]²⁺ + 3 H₂O", "known_error": "We found too few measured constants of this sort to check it. As a rough guide, this is the check of our binding constants. Against 553 binding constants that were measured, or follow from measured constants, ωB97M-V's values with no outer waters were 9.3 powers of ten off on average (185% of their mean size), with a mean error of +9.3.", "log₁₀ K of exchange": {"ωB97M-V": 8.5, "PBE0-D3(BJ)": 11.6, "r²SCAN-D4": 10.3, "LC-ωPBE-D3(BJ)": 9.0}, "agreement": "The 4 methods agree in sign, and span 3.1, or 36% of ωB97M-V's value. They share the structures and the model of the water, whose errors aren't in that spread.", "in_another_continuum": {"ωB97M-V in C-PCM": 9.6}}], "free_energy's_parts_kJ_per_mol": {"ωB97M-V energy in a vacuum": -88.9, "ωB97M-V SMD solvation": 87.0, "B3LYP-D4 nuclear motion, with spin and symmetry": -46.4, "total with no outer waters": -48.3, "ωB97M-V change to the model with outer waters": 19.5, "total with 12 outer waters": -28.8}, "species": [{"species": "[Zr(OH)₂(H₂O)₆]²⁺", "spin": "singlet", "coordination_number": 8, "shape": "dodecahedral", "bonds_to_the_centre": [{"donor": "OH", "B3LYP-D4_lengths_Å": [1.996, 2.001], "ωB97M-V_bond_orders": [0.89, 0.87]}, {"donor": "H₂O", "B3LYP-D4_lengths_Å": [2.3, 2.323, 2.332, 2.338, 2.381, 2.392], "ωB97M-V_bond_orders": [0.33, 0.32, 0.32, 0.32, 0.28, 0.27]}], "ωB97M-V_charges_e": {"Zr": 1.77, "H₂O, on average": 0.18, "OH, on average": -0.44}, "most_positive_proton": {"on": "O", "ωB97M-V_charge_e": 0.444, "B3LYP-D4_bond_length_Å": 0.972}, "ωB97M-V_levels_eV": {"highest filled": -11.054, "lowest empty": 0.344}, "ωB97M-V_dipole_D": 14.17, "ωB97M-V_SMD_solvation_energy_kJ_per_mol": -979.8, "B3LYP-D4_zero_point_energy_kJ_per_mol": 458.8, "symmetry_number": 1.0, "searched": {"relaxations by the learned potential": 264, "constitutions ranked by DFT": 17, "forms that DFT began to relax": 6}, "other_forms": [{"form": "[Zr(OH)₂(H₂O)₅]²⁺", "spin": "singlet", "shape": "pentagonal bipyramidal", "donors": {"H₂O": 5, "OH": 2}, "free_energy_above_it_with_no_outer_waters_kJ_per_mol": {"ωB97M-V": -6.2, "PBE0-D3(BJ)": -12.3, "r²SCAN-D4": -5.9, "LC-ωPBE-D3(BJ)": -12.0}}, {"form": "[Zr(OH)₂(H₂O)₄]²⁺", "spin": "singlet", "shape": "octahedral", "donors": {"H₂O": 4, "OH": 2}, "free_energy_above_it_with_no_outer_waters_kJ_per_mol": {"ωB97M-V": -8.0, "PBE0-D3(BJ)": -19.2, "r²SCAN-D4": -4.3, "LC-ωPBE-D3(BJ)": -20.5}}], "forms_compared_with_outer_waters": {"about": "Each is from its own search, and as DFT left it. Their free energies are by ωB97M-V and the learned potential's vibrations, and are unsure by about 10 kJ/mol. ", "forms": [{"form": "[Zr(OH)₂(H₂O)₆]²⁺", "spin": "singlet", "shape": "dodecahedral", "donors": {"H₂O": 6, "OH": 2}, "free_energy_kJ_per_mol": 0}, {"form": "[Zr(OH)₂(H₂O)₅]²⁺", "spin": "singlet", "shape": "capped trigonal prismatic", "donors": {"H₂O": 5, "OH": 2}, "free_energy_kJ_per_mol": 5}]}, "its_clusters_with_outer_waters": [{"hydrogen_bonds_given_to_the_outer_waters": 10, "hydrogen_bonds_taken_from_them": 3, "ωB97M-V_charge_on_them_e": 0.53, "B3LYP-D4_bonds_to_the_centre_Å": {"OH": [2.053, 2.084], "H₂O": [2.242, 2.257, 2.299, 2.326, 2.329, 2.366]}, "ωB97M-V_chemical_potential_less_that_with_no_outer_waters_kJ_per_mol": -45.2}, {"hydrogen_bonds_given_to_the_outer_waters": 12, "hydrogen_bonds_taken_from_them": 3, "ωB97M-V_charge_on_them_e": 0.61, "B3LYP-D4_bonds_to_the_centre_Å": {"OH": [2.061, 2.082], "H₂O": [2.25, 2.255, 2.301, 2.322, 2.337, 2.343]}, "ωB97M-V_chemical_potential_less_that_with_no_outer_waters_kJ_per_mol": -49.7}]}, {"species": "C₅H₈O₂", "spin": "singlet", "the_ligands'_movable_protons_are_on": {"C": 1}, "ωB97M-V_most_negative_donor's_charge_e": -0.54, "ωB97M-V_levels_eV": {"highest filled": -9.901, "lowest empty": 1.082}, "ωB97M-V_dipole_D": 7.4, "ωB97M-V_SMD_solvation_energy_kJ_per_mol": -44.2, "B3LYP-D4_zero_point_energy_kJ_per_mol": 316.0, "symmetry_number": 1, "searched": {"relaxations by the learned potential": 352, "constitutions ranked by DFT": 4, "forms that DFT began to relax": 10}, "other_forms": [{"form": "C₅H₈O₂", "spin": "singlet", "the_ligands'_movable_protons_are_on": {"carbonyl O": 1}, "conformation": "closed by a hydrogen bond from an acidic OH to another of its oxygens", "free_energy_above_it_with_no_outer_waters_kJ_per_mol": {"ωB97M-V": 3.9, "PBE0-D3(BJ)": -8.3, "r²SCAN-D4": -13.5, "LC-ωPBE-D3(BJ)": 9.0}}], "forms_compared_with_outer_waters": {"about": "Each is from its own search, and as DFT left it. Their free energies are by ωB97M-V and the learned potential's vibrations, and are unsure by about 10 kJ/mol. ", "forms": [{"form": "C₅H₈O₂", "spin": "singlet", "the_ligands'_movable_protons_are_on": {"C": 1}, "free_energy_kJ_per_mol": 0}, {"form": "C₅H₈O₂", "spin": "singlet", "the_ligands'_movable_protons_are_on": {"carbonyl O": 1}, "conformation": "closed by a hydrogen bond from an acidic OH to another of its oxygens", "free_energy_kJ_per_mol": 12}]}, "its_clusters_with_outer_waters": [{"hydrogen_bonds_given_to_the_outer_waters": 0, "hydrogen_bonds_taken_from_them": 3, "ωB97M-V_charge_on_them_e": -0.15, "ωB97M-V_chemical_potential_less_that_with_no_outer_waters_kJ_per_mol": 18.3}, {"hydrogen_bonds_given_to_the_outer_waters": 0, "hydrogen_bonds_taken_from_them": 4, "ωB97M-V_charge_on_them_e": -0.21, "ωB97M-V_chemical_potential_less_that_with_no_outer_waters_kJ_per_mol": 12.7}, {"hydrogen_bonds_given_to_the_outer_waters": 0, "hydrogen_bonds_taken_from_them": 4, "ωB97M-V_charge_on_them_e": -0.19, "ωB97M-V_chemical_potential_less_that_with_no_outer_waters_kJ_per_mol": 14.8}]}, {"species": "[Zr(C₅H₇O₂)(OH)(H₂O)₄]²⁺", "spin": "singlet", "coordination_number": 7, "shape": "pentagonal bipyramidal", "opposite_each_other": ["H₂O and OH"], "bonds_to_the_centre": [{"donor": "carbonyl O of C₅H₇O₂", "B3LYP-D4_lengths_Å": [2.117, 2.12], "ωB97M-V_bond_orders": [0.55, 0.55]}, {"donor": "OH", "B3LYP-D4_lengths_Å": [1.919], "ωB97M-V_bond_orders": [1.1]}, {"donor": "H₂O", "B3LYP-D4_lengths_Å": [2.264, 2.275, 2.284, 2.32], "ωB97M-V_bond_orders": [0.36, 0.33, 0.35, 0.32]}], "ωB97M-V_charges_e": {"Zr": 1.77, "C₅H₇O₂": -0.27, "H₂O, on average": 0.2, "OH": -0.32}, "most_positive_proton": {"on": "O", "ωB97M-V_charge_e": 0.449, "B3LYP-D4_bond_length_Å": 0.972}, "ωB97M-V_levels_eV": {"highest filled": -9.438, "lowest empty": -0.06}, "ωB97M-V_dipole_D": 14.32, "ωB97M-V_SMD_solvation_energy_kJ_per_mol": -844.7, "B3LYP-D4_zero_point_energy_kJ_per_mol": 582.1, "symmetry_number": 1, "searched": {"relaxations by the learned potential": 220, "constitutions ranked by DFT": 25, "forms that DFT began to relax": 9}, "other_forms": [{"form": "[Zr(C₅H₇O₂)(OH)(H₂O)₅]²⁺", "spin": "singlet", "shape": "dodecahedral", "donors": {"carbonyl O of C₅H₇O₂": 2, "H₂O": 5, "OH": 1}, "free_energy_above_it_with_no_outer_waters_kJ_per_mol": {"ωB97M-V": 10.7, "PBE0-D3(BJ)": 15.8, "r²SCAN-D4": 7.9, "LC-ωPBE-D3(BJ)": 16.5}}], "B3LYP-D4_harmonic_wavenumbers_cm⁻¹": "28 52 70 82 86 93 103 112 119 132 141 153 161 170 186 192 207 215 223 241 243 253 262 270 286 298 318 324 346 367 373 407 436 446 527 550 567 579 587 624 658 675 679 825 968 972 1026 1027 1036 1053 1202 1314 1338 1356 1360 1418 1418 1431 1437 1530 1558 1566 1568 1570 1584 3035 3035 3110 3110 3164 3164 3236 3732 3734 3737 3740 3812 3818 3818 3820 3862", "B3LYP-D4_atoms_Å": "Zr 0.000 0.000 0.000; C -4.262 1.051 -0.853; C -3.090 0.787 0.039; O -1.988 0.483 -0.557; C -3.202 0.872 1.432; C -2.122 0.638 2.292; C -2.271 0.750 3.776; O -0.947 0.316 1.867; H -4.012 1.877 -1.540; H -4.450 0.160 -1.474; H -5.166 1.305 -0.285; H -4.165 1.137 1.864; H -2.000 -0.214 4.239; H -3.290 1.028 4.070; H -1.557 1.500 4.154; O -0.447 -2.222 0.198; O 0.738 1.751 -0.270; O 1.963 -0.781 -0.959; O -0.334 -0.575 -2.164; O 1.454 -0.505 1.688; H -0.120 -2.738 0.953; H -0.450 -2.814 -0.572; H 1.384 2.435 -0.485; H 2.142 -1.736 -0.910; H 2.784 -0.338 -0.685; H -1.114 -0.203 -2.609; H 0.407 -0.573 -2.793; H 1.052 -0.562 2.572; H 2.110 -1.218 1.616", "forms_compared_with_outer_waters": {"about": "Each is from its own search, and as DFT left it. Their free energies are by ωB97M-V and the learned potential's vibrations, and are unsure by about 10 kJ/mol. ", "forms": [{"form": "[Zr(C₅H₇O₂)(OH)(H₂O)₄]²⁺", "spin": "singlet", "shape": "capped octahedral", "donors": {"carbonyl O of C₅H₇O₂": 2, "H₂O": 4, "OH": 1}, "free_energy_kJ_per_mol": 0}, {"form": "[Zr(C₅H₇O₂)(OH)(H₂O)₅]²⁺", "spin": "singlet", "shape": "dodecahedral", "donors": {"carbonyl O of C₅H₇O₂": 2, "H₂O": 5, "OH": 1}, "free_energy_kJ_per_mol": 12}]}, "its_clusters_with_outer_waters": [{"hydrogen_bonds_given_to_the_outer_waters": 8, "hydrogen_bonds_taken_from_them": 1, "ωB97M-V_charge_on_them_e": 0.6, "B3LYP-D4_bonds_to_the_centre_Å": {"carbonyl O of C₅H₇O₂": [2.137, 2.138], "OH": [1.995], "H₂O": [2.222, 2.231, 2.246, 2.274]}, "ωB97M-V_chemical_potential_less_that_with_no_outer_waters_kJ_per_mol": -39.8}], "the_first_cluster's_B3LYP-D4_atoms_Å": "Zr 0.000 0.000 0.000; C -4.476 0.357 -0.091; C -3.110 0.613 0.471; O -2.133 0.043 -0.143; C -2.934 1.424 1.599; C -1.672 1.676 2.159; C -1.525 2.527 3.382; O -0.586 1.196 1.672; H -4.503 0.697 -1.139; H -4.665 -0.729 -0.098; H -5.262 0.864 0.481; H -3.811 1.866 2.068; H -1.058 1.927 4.181; H -2.487 2.921 3.733; H -0.839 3.362 3.163; O -0.430 -2.195 -0.200; O 0.692 1.746 -0.671; O 1.947 -0.723 -0.815; O -0.524 -0.244 -2.200; O 1.077 -0.755 1.791; H -0.393 -2.801 0.587; H -0.187 -2.716 -1.009; H 1.071 1.822 -1.577; H 2.252 -1.668 -0.864; H 2.722 -0.139 -1.002; H -1.374 -0.680 -2.363; H 0.137 -0.641 -2.843; H 0.478 -0.916 2.573; H 1.641 -1.570 1.717; O 4.931 -3.432 -2.609; H 5.806 -3.341 -2.200; H 5.007 -4.195 -3.204; O 0.472 -1.014 -6.553; H -0.313 -1.513 -6.828; H 0.253 -0.089 -6.750; O 0.400 -3.523 -2.394; H -0.089 -4.233 -2.836; H 0.604 -2.838 -3.082; O -0.677 -1.527 3.650; H -0.652 -2.425 3.248; H -0.375 -1.646 4.563; O 1.969 1.839 -3.165; H 2.810 1.589 -2.731; H 1.665 1.020 -3.589; O 1.118 -1.391 -3.911; H 0.889 -1.256 -4.862; H 2.104 -1.297 -3.835; O 2.396 -3.111 1.696; H 2.630 -3.280 0.749; H 3.191 -3.284 2.220; O 3.809 -1.096 -3.684; H 4.236 -1.906 -3.327; H 3.938 -0.423 -2.996; O 2.712 -3.292 -0.964; H 3.516 -3.407 -1.519; H 1.948 -3.599 -1.503; O -0.229 -3.721 2.021; H 0.759 -3.722 2.021; H -0.507 -4.649 2.020; O 3.993 0.991 -1.351; H 3.769 1.635 -0.627; H 4.929 0.770 -1.233; O 2.962 2.643 0.536; H 3.043 2.272 1.428; H 2.067 2.357 0.219"}], "run_times": ["a search by a learned potential (OrbMol-v2, with a cheap continuum), with single points by B3LYP-D4 in C-PCM water in PySCF, 3 runs (3 to 26 atoms): 18 to 331 s each on 8 vCPUs (AMD EPYC).", "relaxation of the likeliest forms by B3LYP-D4 in C-PCM water, in PySCF, 2 runs (20 to 26 atoms): 245 to 623 s each on 8 vCPUs (AMD EPYC, Intel Xeon).", "a search by a learned potential (OrbMol-v2, with a cheap continuum), with single points and forces by B3LYP-D4 in C-PCM water in PySCF, 2 runs (15 to 26 atoms): 188 to 395 s each on 8 vCPUs (AMD EPYC).", "relaxation of the likeliest forms by B3LYP-D4 in C-PCM water, in PySCF, 3 runs (3 to 15 atoms): 17 to 230 s each on 4 vCPUs (AMD EPYC).", "vibrations by B3LYP-D4 in C-PCM water, in PySCF, 3 runs (3 to 15 atoms): 5 to 261 s each on 4 vCPUs (AMD EPYC).", "def2-TZVPD single points in PySCF, in four functionals in SMD water, and in ωB97M-V also in C-PCM and a vacuum, 13 runs (3 to 26 atoms): 11 to 1,033 s each on 4 vCPUs (AMD EPYC, Intel Xeon).", "vibrations by B3LYP-D4 in C-PCM water, in PySCF, 6 runs (17 to 32 atoms): 236 to 1,497 s each on 16 vCPUs (AMD EPYC, Intel Xeon).", "a search of outer waters by a learned potential (OrbMol-v2, with a cheap continuum), 12 runs (51 to 68 atoms): 570 to 1,704 s each on 32 vCPUs (AMD EPYC, Intel Xeon).", "relaxation with outer waters by B3LYP-D4 in C-PCM water, in PySCF, 14 runs (51 to 59 atoms): 490 to 1,920 s each on 16 vCPUs (AMD EPYC, Intel Xeon).", "a search of outer waters by a learned potential (OrbMol-v2, with a cheap continuum), with a closed-shell stand-in for the centre, 6 runs (56 to 68 atoms): 1,024 to 2,613 s each on 32 vCPUs (AMD EPYC, Intel Xeon).", "def2-TZVPD single points in PySCF, in three functionals in SMD water, 4 runs (59 to 68 atoms): 894 to 1,938 s each on 32 vCPUs (AMD EPYC, Intel Xeon).", "def2-TZVPD single points in PySCF, in three functionals in SMD water, 8 runs (51 to 56 atoms): 824 to 1,253 s each on 16 vCPUs (AMD EPYC).", "vibrations with outer waters by B3LYP-D4 in C-PCM water, in PySCF, 16 runs (51 to 65 atoms): 1,155 to 3,706 s each on 32 vCPUs (AMD EPYC, Intel Xeon).", "a search by a learned potential (OrbMol-v2, with a cheap continuum), with single points and forces by B3LYP-D4 in C-PCM water in PySCF (35 atoms): 1,044 s on 16 vCPUs (AMD EPYC).", "relaxation of the likeliest forms by B3LYP-D4 in C-PCM water, in PySCF (32 atoms): 1,059 s on 16 vCPUs (AMD EPYC).", "def2-TZVPD single points in PySCF, in four functionals in SMD water, and in ωB97M-V also in C-PCM and a vacuum, 3 runs (29 to 32 atoms): 974 to 1,285 s each on 8 vCPUs (AMD EPYC, Intel Xeon).", "relaxation with outer waters by B3LYP-D4 in C-PCM water, in PySCF, 4 runs (65 to 68 atoms): 685 to 1,192 s each on 32 vCPUs (AMD EPYC, Intel Xeon)."]}